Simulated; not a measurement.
{"formula": "RbIn2PuBr6", "space_group": "P1", "property": "band gap", "method": {"name": "HSE06, without phonons or spin–orbit coupling", "program": "dft", "known_error": "We have no test on such magnets, and in our tests on four magnetic dioxides of actinides HSE06 missed the measured gap by 0.3 eV on average."}, "notes": ["Whether the gap is direct is judged in the zone of the magnetic cell, which is twice as large as the crystal's primitive cell and folds its bands.", "Spin–orbit coupling, which is left out, splits a partly filled f shell, and may change this gap markedly.", "The remaining notes are on the crystal's structure and ground state.", "A partly filled 5f shell has several states in r²SCAN, and a calculation can end in one that is up to 0.1 eV per atom above the lowest, with another gap and another ranking of the magnetic orders. An order of the 5f electrons can distort a crystal far more here than it really does: in our tests it strained a cubic one by 3.5%.", "r²SCAN puts the filled 5f levels of plutonium too high and the empty ones too low, so the real gap may be much wider than r²SCAN's, as it was by 1.5 to 2 eV in our tests of three dioxides.", "r²SCAN+rVV10 can choose the wrong magnetic order, or give one to a crystal that really has none."], "caution": "The crystal's structure or ground state is in some doubt; see the notes after the results.", "structure": {"cell": {"a": 7.784, "b": 7.818, "c": 8.034, "alpha": 64.08, "beta": 63.92, "gamma": 63.35}, "sites": [["Rb", "1a", 0, 0, 0], ["In", "1a", 0.2318, 0.2369, 0.2209], ["In", "1a", 0.7526, 0.7615, 0.7416], ["Pu", "1a", 0.5269, 0.5372, 0.5215], ["Br", "1a", 0.1855, 0.3987, 0.7763], ["Br", "1a", 0.3612, 0.9134, 0.6038], ["Br", "1a", 0.4011, 0.781, 0.1817], ["Br", "1a", 0.6157, 0.3859, 0.8842], ["Br", "1a", 0.7746, 0.1974, 0.3807], ["Br", "1a", 0.9056, 0.6168, 0.3796]], "relaxed_in": "r²SCAN+rVV10", "starting_structure": "a calculated one from the Alexandria database"}, "values": {"band_gap_eV": 2.85, "gap_type": "direct", "least_direct_gap_eV": 2.85, "band_gap_with_spin_orbit_eV": null}, "ground_state": {"method": "r²SCAN+rVV10", "program": "dft", "energy_above_hull_meV_per_atom": 68, "band_gap_eV": 1.1, "band_gap_with_spin_orbit_eV": 0.92, "magnetic_order": "antiferromagnetic"}, "notes_on_the_results": {"notes": ["HSE06 with spin–orbit coupling isn't set up here for magnets. The change that the coupling makes in r²SCAN+rVV10 would leave a gap of 2.67 eV, but what it does to this partly filled shell there needn't hold in HSE06.", "The remaining notes are on the crystal's structure and ground state.", "The crystal's relaxation began in space group R3 with 10 atoms in the primitive cell, and didn't keep that symmetry.", "The ground state's moments on plutonium are the spins alone, without the orbital moments that spin–orbit coupling brings. The real moments on plutonium, and their order, may be quite different, or they may vanish."]}, "run_times": {"this_property": ["HSE06 single point with band energies, 2 runs (20 atoms, 12 k-points, bands at 7 k-points, spin-polarised): 21 to 24 min each on 32 vCPUs (Intel Xeon).", "PBEsol+U single point, 2 runs (20 atoms, 4 k-points, spin-polarised): 30 s to 1.8 min each on 4 vCPUs (Intel Xeon).", "PBEsol+U search for the lowest filling of the orbitals (20 atoms, 4 k-points, spin-polarised, light settings): 3.8 min on 4 vCPUs (Intel Xeon).", "Together these used 24 vCPU-hours."]}}